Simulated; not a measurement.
{"material": "Pd(111) on Al₂O₃(01−12) (corundum structure)", "family": "metal films on oxides and halides", "design": {"metal": "Pd(111)", "substrate": "Al2O3(01-12)"}, "interface": "Pd(111) on Al₂O₃(01−12) (corundum structure)", "metal_structure": "fcc", "model": "A clean film on a clean face, at 0 K. It is strained to a common cell with at least six of its atoms to a layer, and never to a smaller one or a multiple of that, even where the two lattices match, so it usually meets the face at many different sites. The work of adhesion is the work to part them, or twice the metal's surface energy if that is less. The contact angle follows from it by the Young–Dupré equation.", "method": "r²SCAN+rVV10 with PAW at 450 eV, in the DFT code. The learned potential PET-MAD searched for the face's reconstruction and the film's placing, and DFT relaxed the lowest that it found, with the ceramic's lower half held and the film's outer layers rigid. There is no dipole correction. Each material's crystal and surface energy, and an insulator's band edges, were calculated once beforehand, and aren't among this design's timed runs.", "check_against_measurements": {"summary": "The work of adhesion was compared with published wetting, mostly read at second hand (Harding 1970, Ogino 1973, Li 1992, Gladkikh 2015, and others). Nearly all is of liquid drops, whose works were divided by 0.78, the median ratio of the liquids' measured tensions to the calculated surface energies. On 46 pairs, changes were 0.73 J/m² off, against 0.84 for predicting none, but changes of substrate alone were no better than predicting none, and Fe, Co and Ni on silica came out about 1 J/m² too low. So the least change is supported only for a change of metal. A single contact angle, fitted to all pairs, does better, at 0.60. Pairs that reacted in the laboratory were left out, though some are allowed here, such as Ti on MgO. The angle was not scored, and the height and the barrier are unchecked. Three pairs that were found later, on Y₂O₃ and BaTiO₃, were missed by 0.4 to 0.6 J/m², and leave those figures nearly as they are. Only 16 of the listed crystals were compared, so the rest are unchecked, as are films of Sb, Bi and compounds.", "properties": {"work of adhesion": {"bar": "missed, with an error in a change of 0.73 J/m² where at most 0.45 was allowed, and 73% of signs right where 80% were needed", "least_change_taken_as_resolved": "0.8 J/m²"}}, "failed": {"a work of adhesion's change between two substrates": "an error in a change of 0.68 J/m², against a bar of 0.45 and 0.60 for predicting no change"}}, "known_limit": "The work to part is the strained film's, while the metal's surface energy is the unstrained one. The contact angle, the cap on the work of adhesion and any interface energy therefore mix the two, and may be biased where the strain changes the film's area by over 5%, as it does in this cell. The size of that bias wasn't calculated.", "work_of_adhesion_J_per_m2": 1.38, "work_to_part_J_per_m2": 1.38, "work_to_part_before_sides_relax_J_per_m2": 1.65, "work_to_part_by_PET_MAD_J_per_m2": 0.97, "given_back_as_sides_relax_J_per_m2": {"film": 0.03, "ceramic": 0.23}, "contact_angle_degrees": 106, "metal_surface_energy_J_per_m2": 1.89, "ceramic_surface_energy_mean_of_both_faces_J_per_m2": 2.17, "first_layer_above_highest_ceramic_atom_angstrom": 2.07, "first_layer_to_nearest_ceramic_atom": {"Pd–O": {"least_angstrom": 2.14, "mean_angstrom": 2.59, "film_atoms": 14, "film_atoms_near_the_least": 7, "near_means_within_angstrom": 0.35}, "Pd–Al": {"least_angstrom": 2.61, "mean_angstrom": 2.79, "film_atoms": 14, "film_atoms_near_the_least": 13, "near_means_within_angstrom": 0.35}}, "in_the_top_angstrom_of_a_cell_of_the_bare_face": "4 O and 2 Al", "area_angstrom2": 97.3, "film_principal_strains": [0.0633, -0.003], "angle_as_laid_between_film_shortest_in_plane_bond_and_face_shortest_repeat_degrees": 31.6, "k_mesh": [5, 2, 1], "electron_barrier_with_HSE06_edges_eV": 4.61, "ceramic_HSE06_gap_on_its_mesh_eV": 8.16, "barrier_range_over_the_middle_atoms_eV": 0.21, "barrier_definition": "The bulk's HSE06 conduction edge, lined up on the electrostatic potential at the slab's middle atoms, less the slab's r²SCAN+rVV10 Fermi level. The range is the span of those atoms' line-ups. That span is between single sites of a thin, relaxed slab, and isn't the mean's error. In 173 test designs the innermost atoms alone moved the mean by at most about 0.25 eV.", "bulk_HSE06_and_r2SCAN_edges_seconds_on_16_CPUs": 27, "structure_relaxed_by_PET_MAD": {"cell_angstrom": [[4.752, 0.0, 0.0], [0.0, 20.482, 0.0], [0.0, 0.0, 28.759]], "elements": ["O", "O", "O", "O", "O", "O", "O", "O", "Al", "Al", "Al", "Al", "Al", "Al", "Al", "Al", "O", "O", "O", "O", "O", "O", "O", "O", "Al", "Al", "Al", "Al", "Al", "Al", "Al", "Al", "O", "O", "O", "O", "O", "O", "O", "O", "O", "O", "O", "O", "O", "O", "O", "O", "Al", "Al", "Al", "Al", "Al", "Al", "Al", "Al", "O", "O", "O", "O", "O", "O", "O", "O", "Al", "Al", "Al", "Al", "Al", "Al", "Al", "Al", "O", "O", "O", "O", "O", "O", "O", "O", "O", "O", "O", "O", "O", "O", "O", "O", "Al", "Al", "Al", "Al", "Al", "Al", "Al", "Al", "O", "O", "O", "O", "O", "O", "O", "O", "Al", "Al", "Al", "Al", "Al", "Al", "Al", "Al", "O", "O", "O", "O", "O", "O", "O", "O", "Pd", "Pd", "Pd", "Pd", "Pd", "Pd", "Pd", "Pd", "Pd", "Pd", "Pd", "Pd", "Pd", "Pd", "Pd", "Pd", "Pd", "Pd", "Pd", "Pd", "Pd", "Pd", "Pd", "Pd", "Pd", "Pd", "Pd", "Pd", "Pd", "Pd", "Pd", "Pd", "Pd", "Pd", "Pd", "Pd", "Pd", "Pd", "Pd", "Pd", "Pd", "Pd", "Pd", "Pd", "Pd", "Pd", "Pd", "Pd", "Pd", "Pd", "Pd", "Pd", "Pd", "Pd", "Pd", "Pd"], "positions_angstrom": [[1.61, 4.013, 5.5], [1.61, 9.134, 5.5], [1.61, 14.254, 5.5], [1.61, 19.374, 5.5], [0.765, 1.453, 5.5], [0.765, 6.573, 5.5], [0.765, 11.694, 5.5], [0.765, 16.814, 5.5], [2.241, 0.559, 5.905], [2.241, 5.68, 5.905], [2.241, 10.8, 5.905], [2.241, 15.921, 5.905], [0.134, 3.12, 5.905], [0.134, 8.24, 5.905], [0.134, 13.361, 5.905], [0.134, 18.481, 5.905], [3.822, 4.595, 6.42], [3.822, 9.716, 6.42], [3.822, 14.836, 6.42], [3.822, 19.957, 6.42], [3.305, 2.035, 6.42], [3.305, 7.155, 6.42], [3.305, 12.276, 6.42], [3.305, 17.396, 6.42], [2.391, 3.477, 7.186], [2.391, 8.597, 7.186], [2.391, 13.718, 7.186], [2.391, 18.838, 7.186], [4.736, 0.916, 7.186], [4.736, 6.037, 7.186], [4.736, 11.157, 7.186], [4.736, 16.278, 7.186], [1.642, 0.176, 7.635], [1.642, 5.297, 7.635], [1.642, 10.417, 7.635], [1.642, 15.538, 7.635], [0.733, 2.736, 7.635], [0.733, 7.857, 7.635], [0.733, 12.978, 7.635], [0.733, 18.098, 7.635], [4.014, 1.002, 8.912], [4.014, 6.122, 8.912], [4.014, 11.243, 8.912], [4.014, 16.363, 8.912], [3.113, 3.562, 8.912], [3.113, 8.683, 8.912], [3.113, 13.803, 8.912], [3.113, 18.924, 8.912], [0.002, 2.791, 9.304], [0.002, 7.911, 9.304], [0.002, 13.032, 9.304], [0.002, 18.152, 9.304], [2.374, 0.23, 9.304], [2.374, 5.351, 9.304], [2.374, 10.471, 9.304], [2.374, 15.592, 9.304], [1.456, 1.672, 9.998], [1.456, 6.793, 9.998], [1.456, 11.913, 9.998], [1.456, 17.034, 9.998], [0.92, 4.233, 9.998], [0.92, 9.353, 9.998], [0.92, 14.474, 9.998], [0.92, 19.594, 9.998], [-0.003, 0.554, 10.708], [0.0, 5.678, 10.698], [0.004, 10.797, 10.698], [0.0, 15.911, 10.707], [2.373, 3.116, 10.705], [2.38, 8.237, 10.693], [2.376, 13.352, 10.706], [2.371, 18.474, 10.71], [4.018, 2.348, 11.082], [4.024, 7.467, 11.072], [4.023, 12.586, 11.079], [4.017, 17.707, 11.084], [3.108, 4.907, 11.079], [3.114, 10.027, 11.068], [3.106, 15.144, 11.082], [3.102, 20.268, 11.087], [1.657, 3.189, 12.397], [1.678, 8.3, 12.375], [1.657, 13.415, 12.396], [1.645, 18.543, 12.403], [0.705, 0.633, 12.405], [0.72, 5.754, 12.385], [0.73, 10.853, 12.378], [0.716, 15.976, 12.399], [2.363, 4.998, 12.791], [2.383, 10.114, 12.782], [2.362, 15.213, 12.798], [2.347, 20.35, 12.801], [4.758, 2.442, 12.792], [4.784, 7.564, 12.774], [4.764, 12.655, 12.8], [4.747, 17.784, 12.8], [3.821, 3.872, 13.562], [3.848, 8.975, 13.536], [3.819, 14.089, 13.563], [3.801, 19.223, 13.571], [3.29, 1.306, 13.578], [3.313, 6.422, 13.56], [3.328, 11.532, 13.549], [3.303, 16.652, 13.564], [2.334, 2.808, 14.207], [2.352, 7.911, 14.171], [2.34, 13.001, 14.202], [2.332, 18.134, 14.21], [0.005, 0.231, 14.21], [0.039, 5.373, 14.169], [0.07, 10.438, 14.171], [0.036, 15.558, 14.198], [1.587, 4.498, 14.489], [1.653, 9.598, 14.484], [1.591, 14.688, 14.518], [1.551, 19.82, 14.501], [0.78, 1.924, 14.494], [0.782, 7.073, 14.482], [0.795, 12.12, 14.498], [0.787, 17.24, 14.497], [7.98, 12.61, 16.658], [5.551, 11.191, 16.652], [8.041, 15.521, 16.576], [5.638, 14.08, 16.674], [8.055, 18.42, 16.635], [5.631, 17.023, 16.651], [8.078, 21.29, 16.611], [5.723, 19.868, 16.649], [8.033, 24.196, 16.616], [5.629, 22.741, 16.641], [7.952, 27.158, 16.624], [5.639, 25.644, 16.666], [7.926, 30.149, 16.532], [5.503, 28.567, 16.616], [4.948, 12.605, 18.857], [7.313, 11.091, 18.832], [4.932, 15.531, 18.828], [7.332, 14.057, 18.852], [4.96, 18.436, 18.862], [7.319, 16.964, 18.83], [4.949, 21.31, 18.844], [7.345, 19.876, 18.86], [4.944, 24.215, 18.843], [7.316, 22.779, 18.831], [4.939, 27.144, 18.828], [7.335, 25.695, 18.856], [4.919, 30.111, 18.747], [7.305, 28.648, 18.813], [6.614, 12.559, 21.012], [4.238, 11.096, 21.012], [6.614, 15.485, 21.012], [4.238, 14.022, 21.012], [6.614, 18.411, 21.012], [4.238, 16.948, 21.012], [6.614, 21.337, 21.012], [4.238, 19.874, 21.012], [6.614, 24.263, 21.012], [4.238, 22.8, 21.012], [6.614, 27.189, 21.012], [4.238, 25.726, 21.012], [6.614, 30.115, 21.012], [4.238, 28.652, 21.012], [8.198, 12.559, 23.259], [5.822, 11.096, 23.259], [8.198, 15.485, 23.259], [5.822, 14.022, 23.259], [8.198, 18.411, 23.259], [5.822, 16.948, 23.259], [8.198, 21.337, 23.259], [5.822, 19.874, 23.259], [8.198, 24.263, 23.259], [5.822, 22.8, 23.259], [8.198, 27.189, 23.259], [5.822, 25.726, 23.259], [8.198, 30.115, 23.259], [5.822, 28.652, 23.259]]}, "structure_relaxed_by_DFT": {"cell_angstrom": [[4.752, 0.0, 0.0], [0.0, 20.482, 0.0], [0.0, 0.0, 28.759]], "elements": ["O", "O", "O", "O", "O", "O", "O", "O", "Al", "Al", "Al", "Al", "Al", "Al", "Al", "Al", "O", "O", "O", "O", "O", "O", "O", "O", "Al", "Al", "Al", "Al", "Al", "Al", "Al", "Al", "O", "O", "O", "O", "O", "O", "O", "O", "O", "O", "O", "O", "O", "O", "O", "O", "Al", "Al", "Al", "Al", "Al", "Al", "Al", "Al", "O", "O", "O", "O", "O", "O", "O", "O", "Al", "Al", "Al", "Al", "Al", "Al", "Al", "Al", "O", "O", "O", "O", "O", "O", "O", "O", "O", "O", "O", "O", "O", "O", "O", "O", "Al", "Al", "Al", "Al", "Al", "Al", "Al", "Al", "O", "O", "O", "O", "O", "O", "O", "O", "Al", "Al", "Al", "Al", "Al", "Al", "Al", "Al", "O", "O", "O", "O", "O", "O", "O", "O", "Pd", "Pd", "Pd", "Pd", "Pd", "Pd", "Pd", "Pd", "Pd", "Pd", "Pd", "Pd", "Pd", "Pd", "Pd", "Pd", "Pd", "Pd", "Pd", "Pd", "Pd", "Pd", "Pd", "Pd", "Pd", "Pd", "Pd", "Pd", "Pd", "Pd", "Pd", "Pd", "Pd", "Pd", "Pd", "Pd", "Pd", "Pd", "Pd", "Pd", "Pd", "Pd", "Pd", "Pd", "Pd", "Pd", "Pd", "Pd", "Pd", "Pd", "Pd", "Pd", "Pd", "Pd", "Pd", "Pd"], "positions_angstrom": [[1.61, 4.013, 5.5], [1.61, 9.134, 5.5], [1.61, 14.254, 5.5], [1.61, 19.374, 5.5], [0.765, 1.453, 5.5], [0.765, 6.573, 5.5], [0.765, 11.694, 5.5], [0.765, 16.814, 5.5], [2.241, 0.559, 5.905], [2.241, 5.68, 5.905], [2.241, 10.8, 5.905], [2.241, 15.921, 5.905], [0.134, 3.12, 5.905], [0.134, 8.24, 5.905], [0.134, 13.361, 5.905], [0.134, 18.481, 5.905], [3.822, 4.595, 6.42], [3.822, 9.716, 6.42], [3.822, 14.836, 6.42], [3.822, 19.957, 6.42], [3.305, 2.035, 6.42], [3.305, 7.155, 6.42], [3.305, 12.276, 6.42], [3.305, 17.396, 6.42], [2.391, 3.477, 7.186], [2.391, 8.597, 7.186], [2.391, 13.718, 7.186], [2.391, 18.838, 7.186], [4.736, 0.916, 7.186], [4.736, 6.037, 7.186], [4.736, 11.157, 7.186], [4.736, 16.278, 7.186], [1.642, 0.176, 7.635], [1.642, 5.297, 7.635], [1.642, 10.417, 7.635], [1.642, 15.538, 7.635], [0.733, 2.736, 7.635], [0.733, 7.857, 7.635], [0.733, 12.978, 7.635], [0.733, 18.098, 7.635], [4.014, 1.002, 8.912], [4.014, 6.122, 8.912], [4.014, 11.243, 8.912], [4.014, 16.363, 8.912], [3.113, 3.562, 8.912], [3.113, 8.683, 8.912], [3.113, 13.803, 8.912], [3.113, 18.924, 8.912], [0.002, 2.791, 9.304], [0.002, 7.911, 9.304], [0.002, 13.032, 9.304], [0.002, 18.152, 9.304], [2.374, 0.23, 9.304], [2.374, 5.351, 9.304], [2.374, 10.471, 9.304], [2.374, 15.592, 9.304], [1.456, 1.672, 9.998], [1.456, 6.793, 9.998], [1.456, 11.913, 9.998], [1.456, 17.034, 9.998], [0.92, 4.233, 9.998], [0.92, 9.353, 9.998], [0.92, 14.474, 9.998], [0.92, 19.594, 9.998], [-0.003, 0.553, 10.691], [-0.001, 5.677, 10.684], [0.004, 10.797, 10.686], [-0.001, 15.911, 10.693], [2.373, 3.116, 10.69], [2.38, 8.237, 10.681], [2.376, 13.353, 10.695], [2.372, 18.473, 10.695], [4.015, 2.35, 11.072], [4.021, 7.468, 11.064], [4.021, 12.585, 11.071], [4.016, 17.707, 11.073], [3.109, 4.91, 11.071], [3.116, 10.027, 11.062], [3.107, 15.144, 11.074], [3.104, 20.27, 11.076], [1.654, 3.194, 12.379], [1.674, 8.303, 12.365], [1.655, 13.415, 12.386], [1.644, 18.544, 12.384], [0.707, 0.634, 12.382], [0.718, 5.757, 12.372], [0.731, 10.853, 12.368], [0.716, 15.974, 12.382], [2.36, 4.997, 12.772], [2.384, 10.113, 12.762], [2.362, 15.214, 12.78], [2.349, 20.349, 12.778], [4.757, 2.444, 12.77], [4.781, 7.563, 12.755], [4.761, 12.657, 12.78], [4.748, 17.784, 12.778], [3.818, 3.875, 13.532], [3.846, 8.977, 13.51], [3.82, 14.091, 13.534], [3.805, 19.227, 13.532], [3.289, 1.31, 13.542], [3.308, 6.424, 13.53], [3.324, 11.533, 13.52], [3.3, 16.655, 13.532], [2.334, 2.809, 14.174], [2.353, 7.908, 14.147], [2.342, 13.003, 14.182], [2.333, 18.142, 14.178], [0.011, 0.235, 14.159], [0.034, 5.372, 14.142], [0.065, 10.44, 14.14], [0.032, 15.565, 14.164], [1.587, 4.508, 14.47], [1.654, 9.604, 14.471], [1.592, 14.701, 14.502], [1.558, 19.836, 14.473], [0.776, 1.932, 14.465], [0.776, 7.081, 14.465], [0.789, 12.129, 14.483], [0.782, 17.256, 14.467], [7.971, 12.611, 16.616], [5.55, 11.187, 16.596], [8.026, 15.504, 16.502], [5.616, 14.053, 16.614], [8.023, 18.392, 16.599], [5.605, 17.008, 16.591], [8.056, 21.285, 16.55], [5.694, 19.855, 16.593], [8.023, 24.195, 16.566], [5.606, 22.751, 16.58], [7.952, 27.169, 16.571], [5.64, 25.654, 16.612], [7.919, 30.154, 16.458], [5.492, 28.577, 16.537], [4.953, 12.604, 18.789], [7.311, 11.078, 18.77], [4.928, 15.524, 18.754], [7.327, 14.058, 18.786], [4.958, 18.434, 18.793], [7.309, 16.95, 18.764], [4.949, 21.308, 18.774], [7.338, 19.878, 18.794], [4.953, 24.219, 18.775], [7.316, 22.781, 18.76], [4.953, 27.148, 18.756], [7.34, 25.702, 18.789], [4.921, 30.107, 18.669], [7.308, 28.657, 18.74], [6.627, 12.56, 20.925], [4.251, 11.097, 20.925], [6.627, 15.486, 20.925], [4.251, 14.023, 20.925], [6.627, 18.412, 20.925], [4.251, 16.949, 20.925], [6.627, 21.338, 20.925], [4.251, 19.875, 20.925], [6.627, 24.264, 20.925], [4.251, 22.801, 20.925], [6.627, 27.19, 20.925], [4.251, 25.727, 20.925], [6.627, 30.116, 20.925], [4.251, 28.653, 20.925], [8.211, 12.56, 23.171], [5.835, 11.097, 23.171], [8.211, 15.486, 23.171], [5.835, 14.023, 23.171], [8.211, 18.412, 23.171], [5.835, 16.949, 23.171], [8.211, 21.338, 23.171], [5.835, 19.875, 23.171], [8.211, 24.264, 23.171], [5.835, 22.801, 23.171], [8.211, 27.19, 23.171], [5.835, 25.727, 23.171], [8.211, 30.116, 23.171], [5.835, 28.653, 23.171]]}, "run_times": ["search of a film's placings with PET-MAD (176 atoms): 77 s on 16 vCPUs (AMD EPYC).", "r²SCAN+rVV10 relaxation of a slab, 5 runs (56 to 176 atoms): 39 to 664 s each on 16 vCPUs (AMD EPYC, Intel Xeon).", "r²SCAN+rVV10 levels of a slab (176 atoms): 143 s on 16 vCPUs (AMD EPYC)."]}